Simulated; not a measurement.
{"fragment": "CH3C(CH)NCCH3", "formula": "C5H7N", "face": "CoSi₂(111)", "about": "Part of a network of reactions for the thermal atomic layer deposition of CoSi2 on itself. The slab was cut from the crystal at rev-vdW-DF2's lattice (a = 5.349 Å), and is 10.7 Å thick, with its lowest 50% of atoms held and Si outermost. In rev-vdW-DF2 it had the lowest surface energy of 18 endings of 9 low-index faces that aren't polar, each in its smallest cell, at chemical potentials midway between those of the film's equilibria with its two neighbouring solids. In rev-vdW-DF2's tests of this slab with Cl, CO and an adatom, a finer k-mesh than the energies' moved an energy of adsorption by up to 0.02 eV (1.6%), a wider cell (where the site was the same) by 0.01 eV (1.2%), and more held layers by 0.09 eV (7.5%), where the percentages are of those energies' mean size.", "method": "Plane-wave PAW DFT. rev-vdW-DF2 made the structures and vibrations, from starts that learned potentials proposed, and r²SCAN+rVV10, optB88-vdW and RPBE are single points on those structures. optB88-vdW is close kin to rev-vdW-DF2, so their agreement shows little, and RPBE has no dispersion, so it binds large fragments too weakly. A star marks what is adsorbed. Each fragment is alone in its cell on a clean face, where a film that grows is crowded and rough. Energies are electronic, with no zero-point energy unless they say so. The slab is Co36Si72, with its lowest 54 atoms held, in a cell of 1.12 nm² by 27.5 Å, with a dipole correction. Its k-mesh is 2×2 shifted for structures and 3×3 shifted for energies, which are extrapolated from a Gaussian smearing of 0.2 eV. Each energy had a search for lower electronic states. rev-vdW-DF2's also tested for a magnet, and the other methods have spin only where it found one. Free molecules and solids were relaxed in rev-vdW-DF2 too, in cells and meshes of their own, and each method has one cutoff for them and the slab. Atoms count as bonded within 1.22 times the sum of their covalent radii plus 0.1 Å, and hollows of different stacking aren't told apart. Wavenumbers are with the slab held still, so by the reduced mass the stretch of a bond to one of its atoms is too low, by up to about half where that atom is much the lighter.", "search": "The learned potential PET-MAD relaxed 112 starts, which were made by docking it at random sites. It then tried 96 changes to the lowest. Another learned potential relaxed 144 more starts. DFT relaxed 4 of the proposed structures.", "known_errors": ["Against 9 binding energies of H, O and small molecules on Ru, Rh and Ir, derived from measurements, the mean absolute error was 0.33 eV (29% of the mean size) in rev-vdW-DF2, 0.49 (43%) in r²SCAN+rVV10, 0.33 (29%) in optB88-vdW and 0.29 (25%) in RPBE. In rev-vdW-DF2, all of them were too strong. RPBE's error is mostly that of NH₃ and two alkanes, which it binds too weakly or not at all. In rev-vdW-DF2, 7 differences between them of over 0.2 eV (0.61 on average) were 25% off, and 100% had the right sign. So rev-vdW-DF2 missed our pass mark (0.2 eV and 25%, with differences under 50% off and 85% right in sign). Trends between faces are barely tested. No measured case had a halogen, a precursor or a large ligand, or was on Mo or a compound.", "A random 75 early fragments were searched again, about three times as hard and from another seed. In rev-vdW-DF2 that found a state over 0.1 eV lower (3% of a mean formation energy) in 6 of them, by at most 0.8 eV. The larger ones among them had had about 50 to 65 starts on PET-MAD, where later ones have 112."], "first_starts_that_became_something_else_on_PET-MAD": {"cyclo[C(CH3)CHC(CH3)N]*": 4, "CH3CCH* + CH3CN*": 1}, "formation_energy_eV": {"reaction": "5 CH4(g) + NH3(g) → CH3C(CH)NCCH3* + 8 H2(g)", "rev-vdW-DF2": 4.83, "r²SCAN+rVV10": 5.38, "optB88-vdW": 4.84, "RPBE": 6.83, "range": "2.00 eV, 37% of their mean size (0.55 eV without RPBE)", "signs": "agree"}, "in_rev-vdW-DF2": {"bonded": "C to 1 Co and 1 Si (×2); N to 1 Si", "bonds_to_the_slab_Å": {"C1–Si(s)": [1.94], "C1–Co(s)": [2.05], "N8–Si(s)": [1.84], "C9–Si(s)": [1.93], "C9–Co(s)": [2.05]}, "own_bonds_Å": {"C1–C3": 1.44, "C3–C4": 1.5, "C3–N8": 1.34, "N8–C9": 1.47, "C9–C10": 1.51}, "bader_charge_e": -1.9, "bader_charges_e": {"C1": -0.74, "C3": 0.51, "C4": 0.02, "N8": -1.4, "C9": -0.46, "C10": 0.03}, "work_function_eV": {"clean": 5.15, "with_it": 4.31}, "d_band_centre_of_the_bonded_atoms_when_clean_eV": -1.26, "largest_move_of_a_slab_atom_Å": 0.14, "poses_and_their_eV_above_it_on_the_structures_mesh": [["C to 1 Co and 1 Si (×2); N to 1 Si", 0.0], ["C to 1 Si; N to 1 Co and 1 Si; C to 1 Co and 1 Si", 0.35], ["C to 1 Si (×2); N to 1 Co", 0.4], ["C to 1 Co and 1 Si; C to 1 Si", 0.44]], "structure_Å": "C1 0.00 0.00 1.29; H2 -0.33 -0.85 1.91; C3 0.67 1.05 2.00; C4 1.55 0.80 3.19; H5 2.59 1.05 2.93; H6 1.51 -0.26 3.47; H7 1.25 1.42 4.04; N8 0.61 2.27 1.46; C9 1.71 3.22 1.26; C10 2.00 4.14 2.43; H11 1.10 4.72 2.70; H12 2.31 3.57 3.32; H13 2.81 4.84 2.19; Co(s) -0.72 0.39 -0.58; Si(s) 1.28 -0.69 0.00; Si(s) -0.55 2.56 0.06; Co(s) 1.28 3.82 -0.65; Si(s) 3.14 2.58 0.14"}, "run_times": ["a search for a fragment's poses with the learned potential PET-MAD (121 atoms): 1,169 s on 16 vCPUs (Intel Xeon).", "relaxations with a learned potential, and not DFT (121 atoms): 23 s on one shared H100.", "rev-vdW-DF2 relaxation of a slab, 5 runs (108 to 121 atoms): 32 to 291 s each on 16 vCPUs (AMD EPYC, Intel Xeon).", "rev-vdW-DF2 single point on a slab, with a search for lower electronic states, 3 runs (108 to 121 atoms): 19 to 563 s each on 16 vCPUs (AMD EPYC, Intel Xeon).", "r²SCAN+rVV10 single point on a slab, with a search for lower electronic states, 2 runs (108 to 121 atoms): 115 to 307 s each on 16 vCPUs (AMD EPYC, Intel Xeon).", "optB88-vdW single point on a slab, with a search for lower electronic states, 2 runs (108 to 121 atoms): 45 to 278 s each on 16 vCPUs (AMD EPYC, Intel Xeon).", "RPBE single point on a slab, with a search for lower electronic states, 2 runs (108 to 121 atoms): 34 to 139 s each on 16 vCPUs (AMD EPYC, Intel Xeon).", "rev-vdW-DF2 force constants of an adsorbate by finite differences in the DFT code, 3 runs (121 atoms): 490 to 1,369 s each on 16 vCPUs (AMD EPYC, Intel Xeon)."]}